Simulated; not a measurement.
{"formula": "SrNi2In3", "space_group": "Cmcm", "property": "plasma frequency and Fermi velocity", "method": {"name": "r²SCAN", "program": "The DFT code and BoltzTraP2 26.3.1", "known_error": "In our tests on 28 metals, its plasma frequencies missed the measured ones by 13% in the median and were mostly too high, most of all in the magnets Fe and FeSn, at 1.7 and 2.6 times the measured."}, "notes": ["BoltzTraP2 interpolated the bands from 6813 irreducible k-points. The sums over the Fermi surface are at 300 K, without spin–orbit coupling. The plasma frequency is Drude's, unscreened. All electrons are taken to have one mean free path λ, which isn't calculated. Correlations that make electrons heavier are left out."], "values": {"plasma_frequency_eV": 3.71, "rms_fermi_velocity_1e5_m_per_s": 4.37, "resistivity_times_mean_free_path_1e-16_ohm_m2": 17.1, "lowest_plasma_frequency_eV": 3.18, "highest_plasma_frequency_eV": 4.16, "resistivity_times_mean_free_path_along_best_axis_1e-16_ohm_m2": 14.2, "resistivity_times_mean_free_path_along_worst_axis_1e-16_ohm_m2": 20.2}, "structure": {"cell": {"a": 10.83, "b": 8.453, "c": 5.551}, "sites": [["Sr", "4c", 0, 0.1527, 0.25], ["Ni", "8e", 0.2964, 0, 0], ["In", "4c", 0, 0.5506, 0.25], ["In", "8g", 0.1939, 0.7829, 0.25]], "relaxed_in": "r²SCAN", "starting_structure": "a calculated one from the Alexandria database"}, "ground_state": {"method": "r²SCAN", "program": "dft", "energy_above_hull_meV_per_atom": 77, "magnetic_order": "none"}, "notes_on_the_results": {"notes": ["The plasma frequency is 4.16 eV along b, 3.73 along a and 3.18 along c, with a root mean square of 3.71. On their own k-mesh, these sums have 0.58 states per eV and atom at the Fermi level.", "The resistivity times λ is 14.2 × 10⁻¹⁶ Ω m² along b, 18.1 along a and 20.2 along c, with a harmonic mean of 17.1."]}, "run_times": {"this_property": ["r²SCAN single point with band energies, 16 runs (12 atoms, 192 k-points): from 18 s (bands at 144 k-points) to 97 s (bands at 1,362 k-points) on 16 vCPUs (Intel Xeon), summing to 16 min.", "BoltzTraP2, band interpolation and Boltzmann transport, 5 runs (12 atoms, 6 bands): from 3 s (58 irreducible k-points) to 41 s (2,518 irreducible k-points) on 4 vCPUs (AMD EPYC), summing to 58 s.", "BoltzTraP2, band interpolation and Boltzmann transport (12 atoms, 6 bands, 6,813 irreducible k-points): 3.0 min on 32 vCPUs (AMD EPYC).", "Together these used 6.0 vCPU-hours."]}}